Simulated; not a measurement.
{"formula": "VOF", "space_group": "Pnma", "property": "effective masses", "method": {"name": "r²SCAN+U without spin–orbit coupling or phonons, as the bare bands' conductivity masses, averaged over each edge's carriers at 300 K", "program": "The DFT code and BoltzTraP2 26.3.1"}, "notes": ["A carrier's mass is the harmonic mean over directions.", "The distance to the next band is the least at one k-point, among the states within 0.1 eV of the edge.", "A density-of-states mass is that of one band with both spins which would hold as many carriers.", "The moments are held in their order, which a real crystal may have lost at 300 K. Another order, even of nearly the same energy, can halve or double a heavy mass.", "These masses can depend strongly on the U, and with the same U two codes differed by a quarter in one of our tests. Real carriers in such a crystal may hop as small polarons, which are left out.", "The remaining notes are on the crystal's structure and ground state.", "In our tests on oxides, the gap in r²SCAN with a U missed measured ones by 0.5 eV on average, and was about as often too wide as too narrow.", "r²SCAN+U can choose the wrong magnetic order, or give one to a crystal that really has none."], "caution": "Some of these results are doubtful; see the notes after them.", "values": {"electron_mass_mₑ": 2.5, "electron_masses_by_direction_mₑ": {"along a": 1.1, "along c": 4.5, "along b": 11}, "electron_density_of_states_mass_mₑ": 2.6, "effective_density_of_conduction_states_at_300_K_per_cm3": 1e+20, "conduction_bottom_at": "Γ", "distance_to_the_next_conduction_band_of_its_spin_eV": 0.44, "distance_to_the_conduction_bottom_of_the_other_spin_eV": 1.29, "hole_mass_mₑ": 5.1, "hole_masses_by_direction_mₑ": {"along a": 3.6, "along c": 4.8, "along b": 10}, "hole_density_of_states_mass_mₑ": 5.2, "effective_density_of_valence_states_at_300_K_per_cm3": 3e+20, "valence_top_at": "Γ", "distance_to_the_next_valence_band_of_its_spin_eV": 0.0, "distance_to_the_valence_top_of_the_other_spin_eV": 2.64}, "structure": {"cell": {"a": 7.094, "b": 3.247, "c": 5.157}, "sites": [["V", "4c", 0.1557, 0.25, 0.1347], ["O", "4c", 0.3738, 0.25, 0.3978], ["F", "4c", 0.3861, 0.25, 0.884]], "relaxed_in": "r²SCAN+U (U = 1 eV on V)", "starting_structure": "a calculated one from the Materials Project"}, "ground_state": {"method": "r²SCAN+U", "program": "dft", "energy_above_hull_meV_per_atom": 31, "magnetic_order": "ferromagnetic"}, "notes_on_the_results": {"notes": ["The gap of these bands, 1.46 eV, is well under HSE06's, 3.05, but HSE06 can overstate the gaps of such compounds, so either may be the nearer.", "The remaining notes are on the crystal's structure and ground state.", "The crystal lies 31 meV per atom above another structure of this formula, one from our own calculations in space group Pmn2_1.", "The gap depends on the magnetic order: on the k-points of the final runs in r²SCAN+U, an order with opposed spins at +6.7 meV per V has a gap about 0.5 eV wider than the given order's."], "on_the_method": {"known_error": "We have no test on magnets or on bands as narrow as its holes', whose masses depend strongly on the functional and the U, and whose real carriers often hop as small polarons."}}, "run_times": {"this_property": ["r²SCAN+U single point with band energies, 5 runs (12 atoms, 360 k-points, spin-polarised): from 8 s (bands at 278 k-points) to 26 s (bands at 320 k-points) on 16 vCPUs, summing to 90 s.", "r²SCAN+U single point with band energies (12 atoms, 360 k-points, bands at 1 k-point, spin-polarised): 28 s on 4 vCPUs (Intel Xeon).", "BoltzTraP2, band interpolation and Boltzmann transport (12 atoms, 6 bands, 595 irreducible k-points): 7 s on 4 vCPUs (AMD EPYC).", "Together these used 26 vCPU-minutes."]}}